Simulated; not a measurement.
{"conductor": "Ag (fcc)", "boundary": "Σ11 (77-1)/(-5-57)[1-10] asymmetric tilt boundary", "disorientation_deg": 50.5, "series": ["The resistance of grain boundaries in Ag (fcc): the misorientation of the (113) twin, on other planes through [1-10]", "The resistance of the Σ11 (77-1)/(-5-57)[1-10] asymmetric tilt boundary in cubic conductors"], "method": "Landauer transmission at zero bias between two semi-infinite perfect crystals, from plane-wave PAW DFT in our DFT code, in r²SCAN, PBEsol and LAK (the meta-GGA of Lebeda, Aschebrock and Kümmel), all on one structure. The junction's potential comes from a slab of 135 atoms, with about 15 Å or more of each crystal, k-points that span 38 Å or more, a Gaussian smearing of 0.1 eV and no search for lower electronic states. Each crystal's potential comes from a bulk run of its own. The plane waves fade out smoothly around 420 eV in r²SCAN, 330 eV in PBEsol and 570 eV in LAK. The conductance per area, G, is averaged over the electrons' energies at 300 K, with the atoms at rest, and is summed over 843 inequivalent k-points in r²SCAN, which the program refined. With G₁ and G₂ the perfect crystals' ballistic conductances, the specific resistance is 1/G − (1/G₁ + 1/G₂)/2, a formula that takes the arriving electrons' directions to be randomised. 1 fΩ m² is 10⁻¹⁵ Ω m². In r²SCAN, PBEsol and LAK we left out the program's second self-consistent run, at 300 K and on refined k-points.", "structure_found_by": "The clean boundary is flat, ordered and at 0 K. 6,012 trials on interatomic potentials, ranked by the learned potential PET-MAD, proposed its forms. r²SCAN relaxed the best in a periodic bicrystal, whose boundaries are about 13 Å apart, and this is the lowest that ended soundly, or the simplest that ties with it. It was then set between two perfect crystals at r²SCAN's lattice, which were held at the offset of that bicrystal's grains, and r²SCAN relaxed the 26 Å between them again, in a slab with about 7 Å or more of each.", "tests": "On 15 ordered grain boundaries in 11 conductors, 25 Å of each crystal in the slab changed the resistance by at most 0.5%. Relaxing a region about 10 Å thicker around each of those boundaries changed its resistance by at most 2%. As a second code, SIESTA with TBtrans repeated 200 of our smaller ordered boundaries in PBEsol, on the same structures and by the same formula. Of those, 95 had a guest, and 183 were drawn at random. It gave no result on 2 more. Our DFT code's whole resistance differed from SIESTA's by a median 1.3%, and by at most 20%.", "lab_check": "This method missed its lab check. As a share of what measured polycrystals show for each boundary crossed, which is itself uncertain by up to twofold, the median resistance of clean coincidence boundaries was about 90% in Al, 20% in Cu and 20% in Ni. Against less certain measurements it was about 50% in Au and 80% in Mo. Aluminium's coherent twin resisted 9 times as much as in its one measurement, in each of two programs. Earlier studies by this method missed too, as real boundaries in bulk metals resisted more than the calculated ones.", "doubts": ["Some of these results are doubtful; see the notes after them."], "results": {"r²SCAN": {"specific_resistance_fOhm_m2": 0.173, "conductance_per_fOhm_m2": 0.767, "perfect_crystal's_ballistic_conductance_per_fOhm_m2": {"lower grain": 0.904, "upper grain": 0.865}, "percent_of_channels_reflected": {"lower grain": 15.2, "upper grain": 11.4}, "percent_that_must_reflect_for_want_of_a_channel_at_the_same_wavevector_of_this_cell": {"lower grain": 6.0, "upper grain": 2.0}, "program's_estimate_of_the_k_sum's_error_in_the_conductance_percent": 0.4}, "PBEsol": {"specific_resistance_fOhm_m2": 0.19, "conductance_per_fOhm_m2": 0.7545, "perfect_crystal's_ballistic_conductance_per_fOhm_m2": {"lower grain": 0.901, "upper grain": 0.861}, "percent_of_channels_reflected": {"lower grain": 16.3, "upper grain": 12.4}, "percent_that_must_reflect_for_want_of_a_channel_at_the_same_wavevector_of_this_cell": {"lower grain": 7.0, "upper grain": 2.0}, "program's_estimate_of_the_k_sum's_error_in_the_conductance_percent": 0.3}, "LAK": {"specific_resistance_fOhm_m2": 0.168, "conductance_per_fOhm_m2": 0.7716, "perfect_crystal's_ballistic_conductance_per_fOhm_m2": {"lower grain": 0.905, "upper grain": 0.868}, "percent_of_channels_reflected": {"lower grain": 14.8, "upper grain": 11.1}, "percent_that_must_reflect_for_want_of_a_channel_at_the_same_wavevector_of_this_cell": {"lower grain": 6.0, "upper grain": 2.0}, "program's_estimate_of_the_k_sum's_error_in_the_conductance_percent": 0.3}}, "range_across_methods_as_percent_of_their_mean": 12.6, "resistivity_that_one_such_boundary_across_a_line_every_10_nm_would_add_uOhm_cm": {"r²SCAN": 1.73, "PBEsol": 1.9, "LAK": 1.68}, "copper_calculated_likewise": {"boundary": "Σ11 (77-1)/(-5-57)[1-10] asymmetric tilt boundary", "specific_resistance_fOhm_m2": {"r²SCAN": 0.187, "PBEsol": 0.185, "LAK": 0.192}, "this_boundary's_over_that": {"r²SCAN": 0.93, "PBEsol": 1.0, "LAK": 0.88}}, "the_boundary": {"about": "In r²SCAN, for the clean boundary in the periodic bicrystal. A bond joins atoms within 3.5 Å. An atom is disturbed if its neighbours lie, as a root mean square, over a tenth of the shortest bond from their places in either grain. The grains are distorted even in their middles, so the bicrystal's two boundaries interact. ", "lattice_constants_A": [4.105, 4.105, 4.105], "energy_J_m2": 0.441, "excess_volume_A3_per_A2": 0.28, "repeat's_area_A2": 41.9, "the_boundary's_plane_is": "no mirror or glide plane", "disturbed_atoms_per_nm2": 28.6, "net_bonds_missing_per_nm2": 11.9, "shortest_distances_A": {"bicrystal": {"Ag–Ag": 2.68}, "bulk": {"Ag–Ag": 2.9}}}, "its_electrons": {"method": "r²SCAN", "percent_reflected_at_0.15_eV_below_the_Fermi_level_at_it_and_0.15_eV_above": [12, 13, 15], "least_and_most_Bader_charge_e": {"between_the_crystals": {"Ag": [-0.02, 0.01]}, "in_the_lower_crystal": {"Ag": 0.0}}}, "structure": {"repeat_in_the_plane_A": [[2.9027, 0.0, 0.0], [-1.4514, 14.4408, 0.0]], "lower_crystal": {"fills_the_heights_below_A": 1.019, "vectors_A": [[-2.9027, 0.0, 0.0], [1.4514, -14.4408, 0.0], [0.0, 4.0843, 0.4126]], "atoms_A": [["Ag", 0.0, 14.441, 7.414]]}, "atoms_between_A": [["Ag", 0.0, 10.934, 1.229], ["Ag", 1.451, 0.574, 1.637], ["Ag", 1.451, 4.663, 2.049], ["Ag", 1.451, 8.754, 2.469], ["Ag", 1.451, 12.822, 2.878], ["Ag", 0.0, 2.457, 3.287], ["Ag", 0.0, 6.567, 3.7], ["Ag", 0.0, 10.648, 4.131], ["Ag", 1.451, 0.255, 4.527], ["Ag", 1.451, 4.353, 4.918], ["Ag", 1.451, 8.483, 5.365], ["Ag", 1.451, 12.522, 5.791], ["Ag", 0.0, 2.127, 6.169], ["Ag", 0.0, 6.279, 6.548], ["Ag", 0.0, 10.38, 7.058], ["Ag", 1.451, -0.068, 7.441], ["Ag", 1.451, 4.03, 7.758], ["Ag", 1.451, 8.211, 8.249], ["Ag", 1.451, 12.222, 8.77], ["Ag", 0.0, 1.804, 9.066], ["Ag", 0.0, 5.974, 9.339], ["Ag", 0.0, 10.075, 10.022], ["Ag", 0.0, 14.113, 10.366], ["Ag", 1.451, 3.701, 10.59], ["Ag", 1.451, 7.877, 11.117], ["Ag", 1.451, 11.812, 11.824], ["Ag", 0.0, 5.579, 12.049], ["Ag", 0.0, 1.765, 12.094], ["Ag", 0.0, 13.92, 13.1], ["Ag", 0.0, 9.548, 13.048], ["Ag", 1.451, 7.106, 13.928], ["Ag", 0.0, 4.495, 14.501], ["Ag", 1.451, 2.04, 14.643], ["Ag", 0.0, 11.671, 14.951], ["Ag", 1.451, 14.086, 15.466], ["Ag", 1.451, 9.303, 15.697], ["Ag", 0.0, 6.821, 16.369], ["Ag", 1.451, 4.347, 16.898], ["Ag", 0.0, 1.912, 17.216], ["Ag", 1.451, 11.432, 17.654], ["Ag", 0.0, 13.881, 17.821], ["Ag", 0.0, 8.989, 18.259], ["Ag", 1.451, 6.51, 18.84], ["Ag", 0.0, 4.024, 19.327], ["Ag", 1.451, 1.564, 19.725], ["Ag", 1.451, 13.493, 20.181], ["Ag", 0.0, 11.042, 20.279], ["Ag", 1.451, 8.591, 20.801], ["Ag", 0.0, 6.11, 21.317], ["Ag", 1.451, 3.617, 21.777], ["Ag", 0.0, 1.13, 22.185], ["Ag", 0.0, 13.07, 22.582], ["Ag", 1.451, 10.615, 22.851], ["Ag", 0.0, 8.157, 23.326], ["Ag", 1.451, 5.676, 23.792], ["Ag", 0.0, 3.181, 24.229], ["Ag", 1.451, 0.69, 24.635], ["Ag", 1.451, 12.639, 25.022], ["Ag", 0.0, 10.178, 25.387], ["Ag", 1.451, 7.712, 25.827], ["Ag", 0.0, 5.226, 26.259], ["Ag", 1.451, 2.734, 26.685], ["Ag", 0.0, 0.245, 27.089]], "upper_crystal": {"fills_the_heights_above_A": 27.286, "vectors_A": [[2.9027, 0.0, 0.0], [1.4514, 14.4408, 0.0], [-1.4514, -2.4797, 0.4126]], "atoms_A": [["Ag", -1.451, 8.559, 20.891]]}}, "notes_on_the_results": {"doubts": ["A lower candidate was set aside, since its grains had distorted to their middles or its relaxation hadn't ended."]}, "run_times": ["r²SCAN relaxation between two leads, in our DFT code (97 atoms): 279 s on 32 vCPUs (AMD EPYC 9755).", "r²SCAN transmission in our DFT code (135 atoms): 3,223 s on 32 vCPUs (Intel Xeon).", "PBEsol transmission in our DFT code (135 atoms): 3,355 s on 32 vCPUs (AMD EPYC 9755).", "LAK transmission in our DFT code (135 atoms): 6,518 s on 32 vCPUs (Intel Xeon)."]}